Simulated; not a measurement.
{"material": "amorphous Si₆₆Al₃₄ oxynitride with 35% N", "nominal_atomic_percent": {"Al": 13.29, "N": 21.31, "O": 39.58, "Si": 25.81}, "how_its_cells_were_made": "The learned potential PET-MAD-S 1.6 cooled 6 melts of about 100 atoms (starting temperature 4000 to 4300 K) at 88 to 95 K/ps, with its pressure corrected to DFT's, to 45% of their starting temperature, and then to 300 K in a few ps. VASP, in r²SCAN+rVV10 without spin, then relaxed each glass's atoms and volume at 0 K. Springs kept the hot anions from pairing. So fast a quench leaves more disorder than a real glass has, and the composition may really crystallise or unmix.", "cell": "Number 2 of 6. One cell's values scatter about the glass's.", "atoms_in_the_cell": {"Al": 14, "N": 22, "O": 40, "Si": 26}, "structure": {"method": "A learned potential's quench, last relaxed in r²SCAN+rVV10 by our DFT code.", "cubic_cell_side_angstrom": 10.618, "positions_angstrom": {"Al": [[0.72, 9.85, 2.64], [6.06, 0.19, 3.13], [0.58, 6.52, 2.4], [6.41, 3.39, 4.0], [2.5, 1.55, 6.82], [3.05, 5.29, 0.03], [4.04, 4.17, 5.54], [9.09, 10.25, 0.83], [10.11, 2.62, 9.31], [10.06, 7.88, 0.42], [8.64, 0.41, 3.86], [6.23, 1.15, 5.52], [0.81, 3.52, 6.06], [10.4, 2.08, 1.81]], "N": [[9.74, 4.37, 9.72], [0.04, 9.74, 7.38], [0.84, 8.29, 1.54], [1.84, 6.66, 3.72], [3.4, 4.02, 9.15], [5.09, 10.44, 4.77], [5.25, 7.58, 5.85], [3.4, 5.62, 6.78], [7.19, 7.12, 3.69], [9.73, 3.73, 2.04], [9.74, 6.08, 3.61], [2.13, 10.46, 1.62], [9.86, 0.36, 2.44], [4.95, 2.48, 5.2], [7.43, 10.55, 0.08], [6.15, 8.21, 1.23], [5.88, 5.47, 7.88], [4.56, 6.59, 3.03], [2.14, 9.12, 9.51], [7.15, 1.49, 3.96], [5.78, 5.02, 5.15], [10.27, 6.11, 0.73]], "O": [[1.19, 2.49, 9.61], [3.2, 4.37, 4.03], [5.69, 3.97, 2.48], [10.14, 9.54, 10.14], [7.59, 3.58, 6.87], [5.43, 2.83, 8.02], [3.11, 1.3, 8.39], [3.79, 1.56, 2.95], [9.05, 8.25, 5.3], [8.01, 4.08, 4.12], [7.48, 9.69, 3.18], [7.56, 2.43, 9.27], [2.6, 3.32, 6.51], [10.47, 7.4, 9.15], [1.46, 2.32, 2.01], [7.19, 2.45, 1.18], [0.78, 4.62, 7.45], [5.28, 0.05, 1.61], [4.89, 9.72, 9.76], [10.55, 3.61, 4.63], [3.45, 1.96, 0.35], [4.2, 7.54, 8.5], [0.69, 9.17, 4.33], [7.65, 5.06, 0.91], [2.34, 5.37, 1.64], [5.66, 3.91, 10.36], [3.96, 9.68, 7.21], [0.88, 7.69, 6.15], [4.56, 6.08, 0.32], [9.45, 1.62, 0.16], [3.53, 8.22, 1.06], [2.66, 0.83, 5.28], [6.98, 0.96, 7.05], [8.74, 8.46, 1.45], [0.73, 1.76, 6.58], [8.11, 6.04, 6.07], [1.76, 5.75, 9.43], [9.44, 1.57, 8.05], [9.52, 0.16, 5.47], [3.1, 8.73, 4.92]], "Si": [[6.49, 3.93, 1.12], [10.41, 8.93, 5.83], [10.13, 0.71, 6.91], [6.98, 2.38, 7.78], [2.38, 4.8, 7.83], [5.17, 4.19, 8.86], [4.75, 7.23, 1.43], [2.79, 2.35, 9.55], [7.73, 1.57, 10.6], [8.6, 6.78, 4.67], [3.78, 9.08, 8.75], [9.5, 4.36, 3.63], [0.12, 5.75, 9.67], [2.2, 9.03, 0.74], [0.51, 9.01, 8.89], [3.06, 5.67, 3.14], [7.39, 8.22, 2.4], [4.69, 6.61, 7.24], [6.91, 5.03, 6.5], [1.78, 7.86, 4.8], [2.73, 1.41, 1.72], [4.43, 9.11, 5.71], [5.67, 6.59, 4.38], [9.24, 4.72, 0.76], [3.97, 1.26, 4.51], [5.91, 9.78, 0.43]]}}, "density": {"method": "The volume that VASP's r²SCAN+rVV10 gave after the learned potential's quench.", "known_error": "It was 4% from the measured density (root mean square) in 45 oxide glasses and dense films.", "g_per_cm3": 2.85}, "thermal_conductivity": {"method": "Calculated by the harmonic theory of Allen and Feldman, in r²SCAN+rVV10 without spin, by our plane-wave PAW DFT code. That relaxed the cell's atoms again at its volume, to 0.003 eV/Å, and found its force constants by perturbation theory, at 500 eV and Γ. They were interpolated to 4×4×4 wavevectors, with the long-ranged forces of the Born charges. A mode's diffusivity sums its couplings to the others by the heat flux, and we gave that sum's delta function a Gaussian's standard deviation of 1.6 meV, which is four spacings of the lower half of the modes. The modes have Bose–Einstein statistics, and the structure is frozen at every temperature. Anharmonicity, the long free paths of sound waves, any electrons' heat and a film's interfaces are left out.", "known_error": "It usually reads low, and it failed its check on films. For about 55 bulk oxide glasses at room temperature, it gave a median 0.8 of the measured value, and 0.65 to 1.1 for eight in ten. About a quarter of those were measured as diffusivities, which we multiplied by our own heat capacities. For 19 oxide and nitride films the median was 0.8 too, but that range was 0.5 to 1.6, and it predicted the changes between one laboratory's films no better than assuming none. In–Zn and In–Ga–Zn oxides read 0.45 to 0.75, and no oxide of Hf or Zr could be checked. Other temperatures are nearly unchecked, and the cold values can be much lower still, as Si₃N₄'s was at 100 K.", "cautions": ["Some of these results are doubtful; see the notes after them."], "at_300_k_w_per_m_k": 1.13, "along_x_y_and_z_at_300_k_w_per_m_k": [1.1, 1.02, 1.27], "by_temperature_w_per_m_k": {"100 K": 0.453, "150 K": 0.697, "200 K": 0.885, "250 K": 1.03, "300 K": 1.13, "400 K": 1.28, "500 K": 1.37, "600 K": 1.42}, "notes_on_the_results": {"cautions": ["In this cell, halving or doubling the Gaussian changes the value at 100 K by 10%."]}}, "dielectric_response": {"method": "Perturbation theory in r²SCAN+rVV10 by our DFT code, on a shifted 2×2×2 mesh, with the ions' part from the harmonic modes at Γ. One soft mode can dominate that part in a cell.", "known_error": "These weren't themselves checked against measurements. In 356 oxide cells both constants were a median 2% above those of a method in VASP, whose static constant erred by about 25% against measured oxides. That one was 1.6 to 1.8 times too high for five of nine films with much La or Zr, and only 0.4 to 0.6 of the four highest measured constants, those of Nb₂O₅, SrTa₂O₆, LaLuO₃ and a bismuth borate.", "electronic_dielectric_constant": 3.02, "static_dielectric_constant": 7.25, "mean_born_charges_e": {"Al": 2.7, "N": -2.18, "O": -1.85, "Si": 3.24}}, "run_times": ["r²SCAN+rVV10 relaxation, perturbation theory with a field and Allen–Feldman sums in our DFT code (102 atoms): 340 s on 16 vCPUs (AMD EPYC)."]}